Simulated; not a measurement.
{"formula": "Li2Sb(CO3)(PO4)", "space_group": "P2_1/m", "property": "Bader charges", "method": {"name": "r²SCAN, with Bader's analysis of the density", "program": "our DFT code", "known_error": "In our tests on over 100 crystals, our DFT code's and VASP's mean charges of an element differed by 0.01 e in the median, and by about 0.3 e at most, in perchlorates, where our DFT code's match a calculation with all the electrons."}, "notes": ["Sites are numbered by element in the order of the structure's list, and are given only where an element's atoms differ by 0.05 e or more.", "A Bader charge is not an oxidation state: in a salt it's usually smaller, and in an alloy it also counts how the atoms share the space.", "Our own script averages the atoms' charges, and gives any maximum of the density on a bond between two like atoms of a non-metal or metalloid to those atoms.", "The values leave out spin–orbit coupling.", "The remaining notes are on the crystal's structure and ground state.", "The gap in r²SCAN is typically 20 to 30% too narrow, by our tests."], "caution": "The crystal's structure or ground state is in some doubt; see the notes after the results.", "values": {"mean_charges_e": {"Li": 0.92, "Sb": 2.03, "C": 2.35, "P": 3.87, "O": -1.44}, "charges_of_unlike_sites_e": {"O1": -1.36, "O2": -1.27, "O3": -1.61, "O4": -1.51, "O5": -1.27, "O6": -1.54}, "mean_basin_volumes_Å3": {"Li": 3.6, "Sb": 19.6, "C": 3.4, "P": 2.8, "O": 16.7}}, "structure": {"cell": {"a": 5.073, "b": 6.613, "c": 9.304, "beta": 95.19}, "sites": [["Li", "4f", 0.229, 0.0529, 0.2046], ["Sb", "2e", 0.1682, 0.25, 0.6376], ["C", "2e", 0.1575, 0.25, 0.9191], ["P", "2e", 0.7568, 0.25, 0.3672], ["O", "2e", 0.1245, 0.25, 0.05], ["O", "2e", 0.3806, 0.25, 0.8643], ["O", "2e", 0.4711, 0.25, 0.307], ["O", "2e", 0.7787, 0.25, 0.5359], ["O", "2e", 0.9481, 0.25, 0.8196], ["O", "4f", 0.0866, 0.5651, 0.6824]], "relaxed_in": "r²SCAN", "starting_structure": "a calculated one from the Materials Project"}, "ground_state": {"method": "r²SCAN", "program": "our DFT code", "energy_above_hull_meV_per_atom": 41, "magnetic_order": "none"}, "notes_on_the_results": {"notes": ["The basins leave out 3% of the cell, where the density is under 0.001 electrons per bohr³.", "The remaining notes are on the crystal's structure and ground state.", "The crystal's relaxation moved far from the starting structure.", "Learned potentials relaxed some other structures of this formula and put them higher, and DFT didn't calculate them, so one may still be lower."]}, "run_times": {"this_property": ["Our DFT code, r²SCAN single point with Bader charges (24 atoms, 120 k-points): 17 s on 16 vCPUs (Intel Xeon)."]}}